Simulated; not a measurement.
{"formula": "K3FeO2", "space_group": "P4_12_12", "property": "magnetic ground state among collinear orders", "method": {"name": "r²SCAN", "program": "dft", "known_error": "On insulators without a U in our tests, it told rightly whether a magnet has a net moment or is an antiferromagnet in 124 of 135, missed measured ordered moments by 0.4 μB on average, and gave an order to 9 of 22 that really have none. Its competing phases and elements may have used any of our builds. Put on one zero, their energies agreed within 0.13 meV per atom in nine of ten, but about one magnetic run in fifty ended in another state."}, "notes": ["The moments are spins alone, and a site's is that within a sphere whose radius is about 0.4 of its atom's shortest bond.", "A real form can lie above another if it is made at high pressure or temperature. DFT can also misrank two forms, as r²SCAN puts rutile above anatase, and hcp Co above bcc.", "r²SCAN puts the magnetic metals Cr, Fe and Co too low in energy beside many of their compounds, so this crystal's energy above the hull may be too high."], "caution": "Some of these results are doubtful; see the notes after them.", "values": {"magnetic_order": "antiferromagnetic", "kind_of_order_is_decided_in_this_method": true, "net_moment_μB_per_formula_unit": 0.0, "site_moments_μB": {"Fe": [2.5, -2.5], "O": [0.11, -0.11]}, "list_of_orders": [{"order": "the ground state's order (spins opposed in all of the Fe–Fe pairs at 5.61 Å, none at 6.09 Å and none at 7.18 Å)", "energy_meV_per_magnetic_atom": -5.5}, {"order": "spins opposed in half of the Fe–Fe pairs at 5.61 Å, all at 6.09 Å and all at 7.18 Å", "energy_meV_per_magnetic_atom": -4.2}, {"order": "spins opposed in half of the Fe–Fe pairs at 5.61 Å, half at 6.09 Å and half at 7.18 Å", "energy_meV_per_magnetic_atom": -3.9}, {"order": "spins opposed in half of the Fe–Fe pairs at 5.61 Å, all at 6.09 Å and half at 7.18 Å", "energy_meV_per_magnetic_atom": -3.8}, {"order": "parallel spins", "energy_meV_per_magnetic_atom": 0}]}, "structure": {"cell": {"a": 6.087, "c": 14.367}, "sites": [["K", "4a", 0.0112, 0.0112, 0], ["K", "8b", 0.0041, 0.4962, 0.625], ["Fe", "4a", 0.5002, 0.5002, 0], ["O", "8b", 0.2053, 0.2064, 0.2477]], "relaxed_in": "r²SCAN", "starting_structure": "a measured one from the Crystallography Open Database"}, "ground_state": {"method": "r²SCAN", "program": "dft", "energy_above_hull_meV_per_atom": 36}, "notes_on_the_results": {"notes": ["By their coarse meshes of k-points, the list's energies can be several meV off.", "Another structure of this formula, one built by analogy with a form of K₃CoO₂, in space group Pnma, lies 11 meV per atom below the crystal.", "Spins are opposed in all of the Fe–Fe pairs at 5.61 Å and in none at 6.09 Å. The spins form alternating (001) layers, 3.6 Å apart.", "This is the lowest state found from ten collinear starts. The list's distances and energies, per Fe, are from rougher runs with fewer k-points, on the structure relaxed from parallel spins. With the full k-points, and relaxed only where that promised a gain, this state lies 5.5 meV per Fe below parallel spins. Relaxing this order promised next to no gain, so its structure is the one to which the parallel start relaxed. The list leaves out further states, from −3.7 up.", "Without a U, the gap in r²SCAN of a compound with moments on an open d shell can be several times too narrow."]}}